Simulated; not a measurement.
{"material": "I-4 Ni₃P(100) on Pm-3m ScRh₃(100)", "family": "joints between two conductors", "design": {"substrate": "ScRh3", "film": "Ni3P", "fit": 1}, "method": "One abrupt interface between two stoichiometric slabs in vacuum, at 0 K, with the film strained to the substrate. Indices are on the axes of each space group's standard setting. Each crystal was relaxed beforehand in r²SCAN+rVV10 in VASP. The learned potential PET-MAD ranked its faces and endings, and with D3 chose the arrangement, and but for magnetic metals and some other magnets set the film's thinning and inner displacements and each slab's far face, which DFT holds as they are. r²SCAN+rVV10 in our DFT code (PAW, 480 eV, dipole correction) relaxed up to 6 Å on each side of the interface, and the same atoms of each slab alone, for up to three pairs of endings. The values are those of the pair with the highest work of separation less the cost of its two cuts, which is the potential's less what the bare slabs gain in DFT.", "check_against_measurements": {"summary": "The works were compared with published values for 30 pairs. The 6 pairs of solid elements, whose values rest on estimated surface energies, were 0.27 J/m² off (root mean square), but the 24 of a metal on a carbide, nitride or boride, mostly measured as liquid drops and then raised by 28% (the median by which the solid metals' calculated surface energies exceed their liquids' measured surface tensions), were 1.3 J/m² too high on average, and their differences hardly beat predicting none (1.15 against 1.26 J/m²). The work functions of 41 faces, nearly all of elements, were 0.31 eV off, and 0.11 eV too low on average. Works between other compounds, and the distance, are unchecked. About a fifth of the library was added after this comparison: most of its magnets, ordered alloys and semimetals, every crystal of over 24 atoms, and those with Pr, Nd or a noble gas.", "properties": {"work of separation": {"bar": "missed, with an error in a change of 1.18 J/m², against a bar of 0.45 and 1.44 for predicting no change", "least_change_taken_as_resolved": "1.45 J/m²"}, "contact potential": {"bar": "missed, with an error in a change of 0.41 eV, against a bar of 0.30 and 0.82 for predicting no change", "least_change_taken_as_resolved": "0.45 eV"}}}, "warnings": ["Nothing tests how far the two crystals would react in time, or whether this interface could be grown. Other faces, endings or oxygen contents can give very different values."], "caution": "Some of these results are doubtful; see the notes after them.", "substrate": {"formula": "ScRh3", "space_group": "Pm-3m", "lattice_lengths_A": [3.891, 3.891, 3.891], "face": "(100)", "cells_in_the_ending": 1, "outer_planes_before_relaxing": "Rh₂, ScRh at 1.9 Å", "on_the_relaxed_bare_face": "each element's outermost atom lies at a depth of 0.0 Å for Rh and 1.9 Å for Sc", "bare_work_function_eV": 4.97}, "film": {"formula": "Ni3P", "space_group": "I-4", "lattice_lengths_A": [8.844, 8.844, 4.317], "face": "(100)", "cells_in_the_ending": 1, "outer_planes_before_relaxing": "Ni, NiP at 0.4 Å, Ni at 0.7 Å, NiP at 1.3 Å (the cut goes through a plane of Ni₂, and leaves it partly filled, with Ni)", "on_the_relaxed_bare_face": "each element's outermost atom lies at a depth of 0.0 Å for Ni and 0.2 Å for P", "note": "The lattice lengths are the unstrained crystal's, and the bare levels the strained film's.", "bare_work_function_eV": 4.79}, "fit": "2 cells of Ni₃P(100) on 5 of ScRh₃(100), with [010] along [012], in 75.7 Å² and 156 atoms; the film is strained by +0.8% and −1.6% in the plane and +0.8% along its normal", "values": {"work_of_separation_J_per_m2": 4.02, "shortest_distance_across_A": 2.2, "contact_potential_eV": -0.18}, "standard_errors": {"work_of_separation_J_per_m2": 0.05, "contact_potential_eV": 0.22, "shortest_distance_across_A": 0.01}, "definitions": {"work_of_separation_J_per_m2": "The energy to part the interface into two relaxed slabs, with the film still strained.", "shortest_distance_across_A": "The shortest distance between an atom of the substrate and one of the film.", "contact_potential_eV": "The film's work function less the substrate's, on the bare faces that join.", "standard_errors": "Rough allowances for tied endings, a field in a slab, charge in r²SCAN's bands or a semimetal's gap on the k-mesh. They aren't statistical, and leave out the method's own error."}, "search": ["the learned potential PET-MAD, with D3's dispersion, relaxed 96 placings of 6 pairs of endings, and has a work of separation of 4.32 J/m² for this one", "ScRh₃ ends, before relaxing and in one cell of its face, in Rh₂, ScRh at 1.9 Å", "Ni₃P ends, before relaxing and in one cell of its face, in Ni, NiP at 0.4 Å, Ni at 0.7 Å, NiP at 1.3 Å (the cut goes through a plane of Ni₂, and leaves it partly filled, with Ni)"], "other_endings": ["in the same DFT with ScRh₃ ending in ScRh, Rh₂ at 1.9 Å and Ni₃P ending in Ni₂, NiP at 0.7 Å, NiP at 1.3 Å, Ni₂ at 1.9 Å (the cut goes through a plane of Ni₃, and leaves it partly filled, with Ni₂), which ranks 0.07 J/m² behind: contact potential +0.27 eV and work of separation 3.93 J/m², with a bare work function of 4.47 eV for ScRh₃, a bare work function of 4.74 eV for Ni₃P and P–Rh nearest across (its joined cell's furthest atom, of P, moved 1.16 Å)", "in the same DFT with Ni₃P ending in NiP, Ni at 0.4 Å, Ni₂ at 0.8 Å, Ni at 1.2 Å, which ranks 0.18 J/m² behind: contact potential −0.12 eV and work of separation 3.74 J/m², with a bare work function of 4.85 eV for Ni₃P and P–Rh nearest across (its joined cell's furthest atom, of Ni, moved 1.05 Å; less sure, for the start of a reaction or of mixing)", "another pair of endings ties with the first, in this ranking or in the potential's alone, so its values could have come first"], "bonding": "shortest distance across 2.20 Å (P–Rh, the film's atom first); contacts within 1.17 times their covalent radii and 0.7 Å of both atoms' shortest: P–Rh 13.2 per nm² at 2.20–2.54 Å, Ni–Rh 30.4 per nm² at 2.35–2.89 Å", "structure": {"cell_A": [[3.891, 7.782, 0.0], [-7.782, 3.891, 0.0], [0.0, 0.0, 38.4]], "symbols": "Sc Rh Rh Rh Sc Rh Rh Rh Sc Rh Rh Rh Sc Rh Rh Rh Sc Rh Rh Rh Sc Rh Rh Rh Sc Rh Rh Rh Sc Rh Rh Rh Sc Rh Rh Rh Sc Rh Rh Rh Sc Rh Rh Rh Sc Rh Rh Rh Sc Rh Rh Rh Sc Rh Rh Rh Sc Rh Rh Rh Ni Ni P Ni Ni P Ni Ni Ni Ni P Ni Ni P Ni Ni Ni Ni P Ni Ni P Ni Ni Ni Ni P Ni Ni P Ni Ni Ni Ni P Ni Ni P Ni Ni Ni Ni P Ni Ni P Ni Ni Ni Ni P Ni Ni P Ni Ni Ni Ni P Ni Ni P Ni Ni Ni Ni P Ni Ni P Ni Ni Ni Ni P Ni Ni P Ni Ni Ni Ni P Ni Ni P Ni Ni Ni Ni P Ni Ni P Ni Ni", "substrate_atoms": 60, "positions_from_the_learned_potential_A": [[-3.89, 3.89, 7.34], [-1.94, 5.84, 7.37], [-3.89, 5.84, 9.25], [-1.95, 3.89, 9.25], [-3.89, 3.89, 11.19], [-1.95, 5.84, 11.18], [-3.89, 5.84, 13.09], [-1.92, 3.89, 13.12], [-3.91, 3.87, 14.94], [-1.93, 5.88, 15.01], [-3.92, 5.86, 16.87], [-2.1, 4.06, 16.88], [-3.89, 7.78, 7.34], [-1.94, 9.73, 7.37], [-3.89, 9.73, 9.25], [-1.95, 7.78, 9.25], [-3.89, 7.78, 11.19], [-1.95, 9.73, 11.18], [-3.92, 9.74, 13.12], [-1.91, 7.78, 13.11], [-3.87, 7.77, 14.96], [-1.96, 9.68, 15.01], [-3.75, 9.65, 16.96], [-2.0, 7.73, 17.07], [-7.78, 3.89, 7.34], [-5.83, 5.84, 7.37], [0.0, 1.95, 9.25], [-5.84, 3.89, 9.25], [-0.0, 0.0, 11.19], [-5.84, 5.84, 11.18], [-0.02, 1.95, 13.15], [-5.87, 3.89, 13.14], [3.81, 7.79, 15.09], [-5.86, 5.88, 15.03], [0.24, 1.98, 17.19], [-5.83, 3.9, 16.8], [0.0, 3.89, 7.34], [1.95, 5.84, 7.37], [0.0, 5.84, 9.25], [-5.84, 7.78, 9.25], [-0.0, 3.89, 11.19], [1.94, 5.84, 11.18], [0.03, 5.84, 13.16], [1.92, 3.9, 13.12], [0.02, 3.9, 15.13], [1.97, 5.82, 15.18], [-0.09, 5.7, 17.25], [-5.64, 7.83, 17.04], [0.0, 7.78, 7.34], [-1.94, 1.95, 7.37], [-3.89, 1.95, 9.25], [1.95, 7.78, 9.25], [-0.0, 7.78, 11.19], [-1.95, 1.95, 11.18], [0.02, 9.69, 13.13], [1.94, 7.77, 13.15], [0.07, 7.71, 15.16], [-1.95, 1.93, 15.12], [-0.28, 9.7, 17.06], [2.01, 7.38, 17.59], [-1.99, 4.51, 31.06], [-4.0, 3.12, 30.72], [-4.03, 5.4, 30.77], [-3.86, 8.66, 30.43], [-2.38, 6.56, 29.94], [0.22, 8.88, 30.14], [-1.88, 2.52, 29.65], [-1.82, 9.76, 29.36], [-0.8, 4.87, 29.01], [-3.39, 4.42, 28.77], [-2.96, 8.02, 28.5], [-0.74, 7.68, 28.35], [-3.52, 1.99, 27.87], [-5.15, 3.55, 27.74], [-2.55, 6.1, 27.36], [-1.43, 3.67, 27.08], [-2.06, 9.37, 26.92], [-0.23, 6.02, 26.6], [-0.21, 8.27, 26.22], [-3.68, 3.92, 26.15], [-6.25, 3.65, 25.63], [-3.74, 6.09, 25.57], [-1.96, 7.45, 25.16], [-1.83, 4.97, 24.86], [-0.83, 9.77, 24.67], [-3.43, 9.25, 24.37], [-2.96, 3.14, 24.09], [-4.61, 4.73, 23.96], [-3.56, 6.88, 23.37], [-1.29, 6.48, 23.26], [-2.59, 10.96, 22.95], [-1.44, 8.58, 22.7], [-2.24, 4.63, 22.53], [-4.16, 3.03, 22.2], [-4.14, 5.4, 21.79], [-3.66, 8.86, 21.71], [-2.3, 6.76, 21.16], [0.2, 8.9, 21.2], [-1.88, 2.65, 21.23], [-1.78, 9.61, 20.31], [-0.69, 5.04, 20.56], [-3.39, 4.4, 20.07], [-2.82, 7.91, 19.23], [-0.49, 7.6, 19.43], [-3.25, 2.04, 19.35], [-4.95, 3.39, 18.85], [-2.17, 5.84, 18.74], [-1.35, 3.43, 19.0], [-5.89, 6.46, 31.06], [-0.1, 1.18, 30.72], [-0.14, 3.45, 30.77], [0.03, 6.72, 30.43], [1.51, 4.61, 29.94], [-3.67, 10.82, 30.14], [-5.77, 4.47, 29.65], [2.07, 7.81, 29.36], [-4.69, 6.82, 29.01], [0.5, 2.47, 28.77], [0.93, 6.07, 28.5], [-4.63, 9.62, 28.35], [-7.41, 3.93, 27.87], [-1.26, 1.6, 27.74], [1.34, 4.16, 27.36], [-5.32, 5.62, 27.08], [1.83, 7.42, 26.92], [-4.12, 7.96, 26.6], [-4.1, 10.22, 26.22], [0.21, 1.98, 26.15], [-2.35, 1.7, 25.63], [0.15, 4.14, 25.57], [1.93, 5.51, 25.16], [-5.72, 6.92, 24.86], [3.06, 7.82, 24.67], [0.46, 7.3, 24.37], [-6.85, 5.08, 24.09], [-0.72, 2.78, 23.96], [0.31, 4.87, 23.37], [-5.18, 8.47, 23.26], [1.34, 9.0, 23.06], [2.51, 6.69, 22.67], [-5.98, 6.48, 22.48], [-0.2, 1.11, 22.17], [0.2, 3.13, 21.13], [0.25, 6.88, 21.82], [1.67, 4.81, 21.26], [-3.78, 10.91, 21.02], [-5.83, 4.4, 20.8], [2.02, 7.67, 20.27], [-4.55, 6.92, 20.24], [-0.11, 1.55, 19.71], [0.96, 5.95, 19.26], [-4.64, 9.24, 19.33], [-3.28, 11.15, 18.9], [-1.96, 1.82, 17.47], [1.03, 3.75, 19.17], [-5.55, 5.53, 18.67]], "relaxed_positions_A": [[-3.89, 3.89, 7.34], [-1.94, 5.84, 7.37], [-3.89, 5.84, 9.25], [-1.95, 3.89, 9.25], [-3.89, 3.89, 11.19], [-1.95, 5.84, 11.18], [-3.89, 5.85, 13.08], [-1.91, 3.89, 13.12], [-3.91, 3.88, 14.91], [-1.93, 5.87, 14.97], [-3.92, 5.88, 16.83], [-2.1, 4.08, 16.85], [-3.89, 7.78, 7.34], [-1.94, 9.73, 7.37], [-3.89, 9.73, 9.25], [-1.95, 7.78, 9.25], [-3.89, 7.78, 11.19], [-1.95, 9.73, 11.18], [-3.91, 9.74, 13.12], [-1.91, 7.78, 13.1], [-3.87, 7.77, 14.95], [-1.95, 9.68, 14.97], [-3.76, 9.66, 16.95], [-1.99, 7.74, 17.06], [-7.78, 3.89, 7.34], [-5.83, 5.84, 7.37], [0.0, 1.95, 9.25], [-5.84, 3.89, 9.25], [-0.0, 0.0, 11.19], [-5.84, 5.84, 11.18], [-0.02, 1.95, 13.14], [-5.89, 3.9, 13.13], [3.8, 7.78, 15.12], [-5.86, 5.88, 15.0], [0.27, 1.98, 17.2], [-5.8, 3.89, 16.81], [0.0, 3.89, 7.34], [1.95, 5.84, 7.37], [0.0, 5.84, 9.25], [-5.84, 7.78, 9.25], [-0.0, 3.89, 11.19], [1.94, 5.84, 11.18], [0.03, 5.85, 13.14], [1.92, 3.92, 13.12], [0.04, 3.91, 15.14], [1.97, 5.81, 15.16], [-0.12, 5.74, 17.26], [-5.65, 7.84, 17.04], [0.0, 7.78, 7.34], [-1.94, 1.95, 7.37], [-3.89, 1.95, 9.25], [1.95, 7.78, 9.25], [-0.0, 7.78, 11.19], [-1.95, 1.95, 11.18], [0.01, 9.69, 13.12], [1.95, 7.77, 13.14], [0.08, 7.69, 15.14], [-1.94, 1.95, 15.08], [-0.21, 9.7, 16.98], [2.01, 7.4, 17.6], [-2.0, 4.51, 31.09], [-4.01, 3.12, 30.75], [-4.04, 5.4, 30.79], [-3.87, 8.66, 30.46], [-2.39, 6.56, 29.97], [0.21, 8.88, 30.17], [-1.89, 2.52, 29.68], [-1.83, 9.76, 29.39], [-0.81, 4.87, 29.04], [-3.4, 4.42, 28.79], [-2.97, 8.02, 28.53], [-0.75, 7.68, 28.37], [-3.53, 1.99, 27.89], [-5.16, 3.55, 27.77], [-2.56, 6.11, 27.39], [-1.44, 3.67, 27.1], [-2.07, 9.37, 26.95], [-0.24, 6.02, 26.63], [-0.22, 8.27, 26.24], [-3.69, 3.92, 26.18], [-6.26, 3.65, 25.66], [-3.75, 6.09, 25.6], [-1.97, 7.45, 25.19], [-1.84, 4.97, 24.89], [-0.84, 9.77, 24.7], [-3.44, 9.25, 24.4], [-2.97, 3.14, 24.12], [-4.62, 4.73, 23.99], [-3.58, 6.89, 23.39], [-1.29, 6.48, 23.28], [-2.6, 10.96, 22.97], [-1.45, 8.58, 22.71], [-2.21, 4.6, 22.53], [-4.16, 3.03, 22.22], [-4.15, 5.4, 21.82], [-3.67, 8.87, 21.73], [-2.33, 6.74, 21.18], [0.18, 8.9, 21.2], [-1.89, 2.61, 21.19], [-1.8, 9.62, 20.32], [-0.71, 5.04, 20.53], [-3.37, 4.36, 20.12], [-2.83, 7.91, 19.24], [-0.53, 7.56, 19.46], [-3.27, 2.01, 19.31], [-4.93, 3.4, 18.87], [-2.25, 5.84, 18.74], [-1.34, 3.4, 18.97], [-5.9, 6.46, 31.09], [-0.12, 1.18, 30.75], [-0.15, 3.45, 30.79], [0.02, 6.72, 30.46], [1.5, 4.61, 29.97], [-3.69, 10.82, 30.17], [-5.79, 4.47, 29.68], [2.06, 7.81, 29.39], [-4.7, 6.82, 29.04], [0.49, 2.47, 28.79], [0.92, 6.07, 28.53], [-4.64, 9.62, 28.37], [-7.42, 3.93, 27.89], [-1.27, 1.6, 27.77], [1.33, 4.16, 27.39], [-5.33, 5.62, 27.1], [1.82, 7.42, 26.95], [-4.13, 7.97, 26.63], [-4.12, 10.22, 26.24], [0.2, 1.98, 26.18], [-2.36, 1.7, 25.66], [0.14, 4.14, 25.6], [1.92, 5.51, 25.19], [-5.73, 6.92, 24.89], [3.05, 7.82, 24.7], [0.45, 7.3, 24.4], [-6.86, 5.08, 24.12], [-0.73, 2.78, 23.99], [0.31, 4.87, 23.38], [-5.19, 8.49, 23.28], [1.33, 9.0, 23.07], [2.5, 6.69, 22.67], [-5.99, 6.48, 22.51], [-0.21, 1.11, 22.2], [0.18, 3.13, 21.15], [0.24, 6.87, 21.82], [1.63, 4.82, 21.27], [-3.78, 10.92, 21.01], [-5.83, 4.4, 20.8], [2.01, 7.67, 20.27], [-4.56, 6.94, 20.28], [-0.08, 1.54, 19.74], [0.97, 5.95, 19.25], [-4.64, 9.26, 19.32], [-3.26, 11.16, 18.87], [-1.91, 1.83, 17.45], [1.05, 3.73, 19.18], [-5.49, 5.55, 18.67]], "largest_force_eV_per_A": 0.018}, "notes_on_the_results": {"warnings": ["The joined cell has rearranged, moving an atom of P in Ni₃P by 1.5 Å, and another search could end elsewhere.", "The crystals have begun to react or mix, and the values include that. These atoms have lost at least half of their shortest bonds to their own crystal, and are bonded to the other: 1 P of Ni₃P (from Ni to Rh)."]}, "run_times": ["structure search with the learned potential PET-MAD and D3 (156 atoms): 678 s on 16 vCPUs (AMD EPYC).", "r²SCAN+rVV10 relaxation of a slab in our DFT code, 8 runs (60 to 156 atoms): 47 to 533 s each on 16 vCPUs (AMD EPYC, Intel Xeon).", "r²SCAN+rVV10 single point of a slab in our DFT code, 8 runs (60 to 156 atoms): 69 to 499 s each on 16 vCPUs (Intel Xeon)."]}